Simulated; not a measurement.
{"material": "amorphous PTaO₅ on 4H-SiC", "family": "amorphous insulators on GaN and silicon carbide", "design": {"channel": "4H-SiC", "host": "P", "guest": "Ta", "share": 0.5, "nitrogen": 0}, "what": "one periodic stack of amorphous PTaO₅ and 4H-SiC(0001), with two interfaces", "formula": "Ta14C120H24O82P14Si120", "method": "Quenched from the melt with the learned potential PET-MAD, and partly relaxed in r²SCAN with the channel's inner planes held. The barriers use this stack's line-up, HSE06 edges for the channel, and dielectric-dependent PBE0 edges for the vibrating glass. The channel is two mirrored halves, whose backs are capped with hydrogen and face each other across a gap.", "check_against_measurements": {"summary": "Barriers for holes were compared with 18 photoemission values from three groups, mostly of simple oxides on GaN. A change of insulator within one group's values was 0.63 eV off, against 1.03 eV for predicting no change, but among the metal oxides alone it was hardly better than predicting no change. Barriers for electrons failed the same check (1.6 eV off, no better than no change), and oxynitrides, the interface's own dipole and the other properties are unchecked.", "properties": {"barrier for holes": {"bar": "missed, with an error in a change of 0.63 eV, where 0.5 was allowed and predicting no change gives 1.03", "least_change_taken_as_resolved": "0.65 eV"}}, "failed": {"barrier for electrons": "an error in a change of 1.63 eV, against a bar of 0.50 and 1.60 for predicting no change"}}, "known_limit": "Against 12 measured cases on GaN and SiC, ten of this method's conduction edges were within about 0.8 eV, as often high as low. MgO's was about 3 eV too low, and that of an oxide of Al and Ti 1.5 eV too high. So a change in the barrier for electrons between insulators was no better than predicting none.", "caveats": ["By our own rule, a cell is partly crystallised if its cations' strongest Bragg peak is over half a perfect crystal's. Glassy ones have 0.15 to 0.4 of it, and some lie between.", "The hybrid's gaps of these glasses can miss those of real films by about 2 eV either way. Silica's is 9.9 eV against a measured 8.9 (Afanas'ev and Stesmans, 2000), and MgO's barriers on GaN are 2.3 eV for holes and 0.1 for electrons, against a measured 1.2 and 2.8 (Supardan and colleagues, 2019)."], "quench_ps": 13.8, "partly_crystallised": false, "strongest_bragg_peak_of_the_cations": 0.281, "barriers_ev": {"electrons": 1.291, "holes": 1.977}, "r2scan_gap_at_one_k_point_ev": 2.351, "largest_force_left_ev_angstrom": 0.058, "structure_from_learned_potential": {"lattice_angstrom": [[9.228, 5.328, 0.0], [-9.228, 5.328, 0.0], [0.0, 0.0, 45.674]], "sites_fractional": [["Si", 0.0005, 0.504, 0.5998], ["Si", 0.1647, 0.8358, 0.5997], ["Si", 0.0011, 0.0044, 0.6001], ["Si", 0.1674, 0.3358, 0.6011], ["Si", 0.3358, 0.672, 0.5986], ["Si", 0.3344, 0.1741, 0.6023], ["Si", 0.4968, 0.5019, 0.6001], ["Si", 0.6634, 0.8355, 0.599], ["Si", 0.4998, 0.9984, 0.5997], ["Si", 0.6667, 0.336, 0.5996], ["Si", 0.8321, 0.6679, 0.5988], ["Si", 0.8381, 0.1693, 0.6012], ["C", 0.1677, 0.6701, 0.5861], ["C", 0.334, 0.0042, 0.588], ["C", 0.1679, 0.1703, 0.5863], ["C", 0.3313, 0.5023, 0.5862], ["C", 0.4999, 0.8358, 0.5842], ["C", 0.5011, 0.3366, 0.5864], ["C", 0.6649, 0.6685, 0.5867], ["C", 0.8324, 0.001, 0.5864], ["C", 0.668, 0.1678, 0.5877], ["C", 0.8327, 0.5007, 0.5857], ["C", 0.9993, 0.8365, 0.586], ["C", 0.0015, 0.3368, 0.5869], ["Si", 0.1668, 0.6671, 0.5448], ["Si", 0.3333, 0.001, 0.5456], ["Si", 0.1671, 0.1674, 0.5453], ["Si", 0.3325, 0.4999, 0.5449], ["Si", 0.5, 0.8338, 0.544], ["Si", 0.5, 0.3338, 0.5451], ["Si", 0.6661, 0.6669, 0.545], ["Si", 0.8332, 0.0002, 0.5451], ["Si", 0.6671, 0.1667, 0.5454], ["Si", 0.833, 0.4997, 0.5446], ["Si", 1.0, 0.8342, 0.5448], ["Si", 0.0005, 0.3338, 0.5453], ["C", 0.1667, 0.5, 0.5312], ["C", 0.3333, 0.8333, 0.5312], ["C", 0.1667, 1.0, 0.5312], ["C", 0.3333, 0.3333, 0.5312], ["C", 0.5, 0.6667, 0.5312], ["C", 0.5, 0.1667, 0.5312], ["C", 0.6667, 0.5, 0.5312], ["C", 0.8333, 0.8333, 0.5312], ["C", 0.6667, 1.0, 0.5312], ["C", 0.8333, 0.3333, 0.5312], ["C", 0.0, 0.6667, 0.5312], ["C", 0.0, 0.1667, 0.5312], ["Si", 0.1667, 0.5, 0.4897], ["Si", 0.3333, 0.8333, 0.4897], ["Si", 0.1667, 1.0, 0.4897], ["Si", 0.3333, 0.3333, 0.4897], ["Si", 0.5, 0.6667, 0.4897], ["Si", 0.5, 0.1667, 0.4897], ["Si", 0.6667, 0.5, 0.4897], ["Si", 0.8333, 0.8333, 0.4897], ["Si", 0.6667, 1.0, 0.4897], ["Si", 0.8333, 0.3333, 0.4897], ["Si", 0.0, 0.6667, 0.4897], ["Si", 0.0, 0.1667, 0.4897], ["C", 0.1667, 0.6667, 0.4759], ["C", 0.3333, 0.0, 0.4759], ["C", 0.1667, 0.1667, 0.4759], ["C", 0.3333, 0.5, 0.4759], ["C", 0.5, 0.8333, 0.4759], ["C", 0.5, 0.3333, 0.4759], ["C", 0.6667, 0.6667, 0.4759], ["C", 0.8333, 0.0, 0.4759], ["C", 0.6667, 0.1667, 0.4759], ["C", 0.8333, 0.5, 0.4759], ["C", 0.0, 0.8333, 0.4759], ["C", 0.0, 0.3333, 0.4759], ["Si", 0.1667, 0.6667, 0.4346], ["Si", 0.3333, 0.0, 0.4346], ["Si", 0.1667, 0.1667, 0.4346], ["Si", 0.3333, 0.5, 0.4346], ["Si", 0.5, 0.8333, 0.4346], ["Si", 0.5, 0.3333, 0.4346], ["Si", 0.6667, 0.6667, 0.4346], ["Si", 0.8333, 0.0, 0.4346], ["Si", 0.6667, 0.1667, 0.4346], ["Si", 0.8333, 0.5, 0.4346], ["Si", 0.0, 0.8333, 0.4346], ["Si", 0.0, 0.3333, 0.4346], ["C", 1.0, 0.5, 0.421], ["C", 0.1667, 0.8333, 0.421], ["C", 0.0, 0.0, 0.421], ["C", 0.1667, 0.3333, 0.421], ["C", 0.3333, 0.6667, 0.421], ["C", 0.3333, 0.1667, 0.421], ["C", 0.5, 0.5, 0.421], ["C", 0.6667, 0.8333, 0.421], ["C", 0.5, 1.0, 0.421], ["C", 0.6667, 0.3333, 0.421], ["C", 0.8333, 0.6667, 0.421], ["C", 0.8333, 0.1667, 0.421], ["Si", 1.0, 0.5, 0.3795], ["Si", 0.1667, 0.8333, 0.3795], ["Si", 0.0, 0.0, 0.3795], ["Si", 0.1667, 0.3333, 0.3795], ["Si", 0.3333, 0.6667, 0.3795], ["Si", 0.3333, 0.1667, 0.3795], ["Si", 0.5, 0.5, 0.3795], ["Si", 0.6667, 0.8333, 0.3795], ["Si", 0.5, 1.0, 0.3795], ["Si", 0.6667, 0.3333, 0.3795], ["Si", 0.8333, 0.6667, 0.3795], ["Si", 0.8333, 0.1667, 0.3795], ["C", 0.1667, 0.6667, 0.3657], ["C", 0.3333, 0.0, 0.3657], ["C", 0.1667, 0.1667, 0.3657], ["C", 0.3333, 0.5, 0.3657], ["C", 0.5, 0.8333, 0.3657], ["C", 0.5, 0.3333, 0.3657], ["C", 0.6667, 0.6667, 0.3657], ["C", 0.8333, 0.0, 0.3657], ["C", 0.6667, 0.1667, 0.3657], ["C", 0.8333, 0.5, 0.3657], ["C", 0.0, 0.8333, 0.3657], ["C", 0.0, 0.3333, 0.3657], ["H", 0.1667, 0.6667, 0.3423], ["H", 0.3333, 0.0, 0.3423], ["H", 0.1667, 0.1667, 0.3423], ["H", 0.3333, 0.5, 0.3423], ["H", 0.5, 0.8333, 0.3423], ["H", 0.5, 0.3333, 0.3423], ["H", 0.6667, 0.6667, 0.3423], ["H", 0.8333, 0.0, 0.3423], ["H", 0.6667, 0.1667, 0.3423], ["H", 0.8333, 0.5, 0.3423], ["H", 0.0, 0.8333, 0.3423], ["H", 0.0, 0.3333, 0.3423], ["Si", 0.0062, 0.5126, 0.9988], ["Si", 0.175, 0.8361, 0.0017], ["Si", 0.0007, 0.0049, 0.0017], ["Si", 0.1709, 0.3408, 0.0011], ["Si", 0.3345, 0.6654, 0.0011], ["Si", 0.3332, 0.167, 0.0005], ["Si", 0.4954, 0.5006, 0.0007], ["Si", 0.6697, 0.8388, 0.001], ["Si", 0.4974, 0.0032, 0.9991], ["Si", 0.668, 0.3412, 0.9991], ["Si", 0.8421, 0.6744, 0.9981], ["Si", 0.8338, 0.17, 0.0017], ["C", 0.1715, 0.6695, 0.0151], ["C", 0.3359, 0.0037, 0.0152], ["C", 0.167, 0.1709, 0.0135], ["C", 0.3343, 0.5025, 0.0162], ["C", 0.5017, 0.8365, 0.0127], ["C", 0.4997, 0.336, 0.0136], ["C", 0.6695, 0.6695, 0.0116], ["C", 0.8342, 0.0034, 0.0154], ["C", 0.6668, 0.1708, 0.0126], ["C", 0.8365, 0.5062, 0.013], ["C", 0.0052, 0.8393, 0.0135], ["C", 0.0009, 0.3391, 0.0124], ["Si", 0.1674, 0.6668, 0.0557], ["Si", 0.3339, 0.0006, 0.0557], ["Si", 0.1669, 0.1674, 0.0553], ["Si", 0.3333, 0.5002, 0.0562], ["Si", 0.5, 0.834, 0.0549], ["Si", 0.4999, 0.3337, 0.055], ["Si", 0.6674, 0.6669, 0.0545], ["Si", 0.8333, 0.0004, 0.0561], ["Si", 0.6663, 0.1674, 0.0548], ["Si", 0.834, 0.5013, 0.0546], ["Si", 0.0008, 0.8341, 0.0551], ["Si", 0.0002, 0.3349, 0.0548], ["C", 0.1667, 0.5, 0.0688], ["C", 0.3333, 0.8333, 0.0688], ["C", 0.1667, 1.0, 0.0688], ["C", 0.3333, 0.3333, 0.0688], ["C", 0.5, 0.6667, 0.0688], ["C", 0.5, 0.1667, 0.0688], ["C", 0.6667, 0.5, 0.0688], ["C", 0.8333, 0.8333, 0.0688], ["C", 0.6667, 1.0, 0.0688], ["C", 0.8333, 0.3333, 0.0688], ["C", 0.0, 0.6667, 0.0688], ["C", 0.0, 0.1667, 0.0688], ["Si", 0.1667, 0.5, 0.1103], ["Si", 0.3333, 0.8333, 0.1103], ["Si", 0.1667, 1.0, 0.1103], ["Si", 0.3333, 0.3333, 0.1103], ["Si", 0.5, 0.6667, 0.1103], ["Si", 0.5, 0.1667, 0.1103], ["Si", 0.6667, 0.5, 0.1103], ["Si", 0.8333, 0.8333, 0.1103], ["Si", 0.6667, 1.0, 0.1103], ["Si", 0.8333, 0.3333, 0.1103], ["Si", 0.0, 0.6667, 0.1103], ["Si", 0.0, 0.1667, 0.1103], ["C", 0.1667, 0.6667, 0.1241], ["C", 0.3333, 0.0, 0.1241], ["C", 0.1667, 0.1667, 0.1241], ["C", 0.3333, 0.5, 0.1241], ["C", 0.5, 0.8333, 0.1241], ["C", 0.5, 0.3333, 0.1241], ["C", 0.6667, 0.6667, 0.1241], ["C", 0.8333, 0.0, 0.1241], ["C", 0.6667, 0.1667, 0.1241], ["C", 0.8333, 0.5, 0.1241], ["C", 0.0, 0.8333, 0.1241], ["C", 0.0, 0.3333, 0.1241], ["Si", 0.1667, 0.6667, 0.1654], ["Si", 0.3333, 0.0, 0.1654], ["Si", 0.1667, 0.1667, 0.1654], ["Si", 0.3333, 0.5, 0.1654], ["Si", 0.5, 0.8333, 0.1654], ["Si", 0.5, 0.3333, 0.1654], ["Si", 0.6667, 0.6667, 0.1654], ["Si", 0.8333, 0.0, 0.1654], ["Si", 0.6667, 0.1667, 0.1654], ["Si", 0.8333, 0.5, 0.1654], ["Si", 0.0, 0.8333, 0.1654], ["Si", 0.0, 0.3333, 0.1654], ["C", 1.0, 0.5, 0.179], ["C", 0.1667, 0.8333, 0.179], ["C", 0.0, 0.0, 0.179], ["C", 0.1667, 0.3333, 0.179], ["C", 0.3333, 0.6667, 0.179], ["C", 0.3333, 0.1667, 0.179], ["C", 0.5, 0.5, 0.179], ["C", 0.6667, 0.8333, 0.179], ["C", 0.5, 1.0, 0.179], ["C", 0.6667, 0.3333, 0.179], ["C", 0.8333, 0.6667, 0.179], ["C", 0.8333, 0.1667, 0.179], ["Si", 1.0, 0.5, 0.2205], ["Si", 0.1667, 0.8333, 0.2205], ["Si", 0.0, 0.0, 0.2205], ["Si", 0.1667, 0.3333, 0.2205], ["Si", 0.3333, 0.6667, 0.2205], ["Si", 0.3333, 0.1667, 0.2205], ["Si", 0.5, 0.5, 0.2205], ["Si", 0.6667, 0.8333, 0.2205], ["Si", 0.5, 1.0, 0.2205], ["Si", 0.6667, 0.3333, 0.2205], ["Si", 0.8333, 0.6667, 0.2205], ["Si", 0.8333, 0.1667, 0.2205], ["C", 0.1667, 0.6667, 0.2343], ["C", 0.3333, 0.0, 0.2343], ["C", 0.1667, 0.1667, 0.2343], ["C", 0.3333, 0.5, 0.2343], ["C", 0.5, 0.8333, 0.2343], ["C", 0.5, 0.3333, 0.2343], ["C", 0.6667, 0.6667, 0.2343], ["C", 0.8333, 0.0, 0.2343], ["C", 0.6667, 0.1667, 0.2343], ["C", 0.8333, 0.5, 0.2343], ["C", 0.0, 0.8333, 0.2343], ["C", 0.0, 0.3333, 0.2343], ["H", 0.1667, 0.6667, 0.2577], ["H", 0.3333, 0.0, 0.2577], ["H", 0.1667, 0.1667, 0.2577], ["H", 0.3333, 0.5, 0.2577], ["H", 0.5, 0.8333, 0.2577], ["H", 0.5, 0.3333, 0.2577], ["H", 0.6667, 0.6667, 0.2577], ["H", 0.8333, 0.0, 0.2577], ["H", 0.6667, 0.1667, 0.2577], ["H", 0.8333, 0.5, 0.2577], ["H", 0.0, 0.8333, 0.2577], ["H", 0.0, 0.3333, 0.2577], ["P", 0.931, 0.0066, 0.8427], ["O", 0.8376, 0.6617, 0.6342], ["O", 0.6938, 0.1012, 0.8934], ["O", 0.1428, 0.8207, 0.6354], ["O", 0.488, 0.1995, 0.918], ["P", 0.6672, 0.351, 0.6695], ["Ta", 0.778, 0.6788, 0.8105], ["O", 0.1926, 0.8309, 0.9663], ["O", 0.634, 0.8347, 0.8879], ["O", 0.5971, 0.8084, 0.7395], ["O", 0.6637, 0.3538, 0.9642], ["O", 0.8573, 0.8464, 0.8407], ["Ta", 0.33, 0.0116, 0.9382], ["O", 0.8501, 0.369, 0.8384], ["O", 0.2925, 0.6551, 0.7239], ["O", 0.55, 0.499, 0.7456], ["O", 0.3892, 0.4947, 0.6941], ["O", 0.5055, 0.0538, 0.8419], ["O", 0.8709, 0.0573, 0.8684], ["O", 0.5385, 0.2821, 0.7725], ["O", 0.5369, 0.3607, 0.6791], ["O", 0.3817, 0.9903, 0.7772], ["O", 0.6702, 0.3336, 0.6361], ["O", 0.1921, 0.3655, 0.9654], ["O", 0.8398, 0.8437, 0.7817], ["Ta", 0.3562, 0.3608, 0.6653], ["O", 0.1293, 0.6821, 0.6879], ["O", 0.5971, 0.3182, 0.8263], ["O", 0.8324, 0.1439, 0.9648], ["O", 0.4958, 0.8277, 0.6814], ["O", 0.846, 0.0181, 0.9199], ["P", 0.7298, 0.4, 0.8459], ["Ta", 0.1755, 0.8425, 0.7784], ["Ta", 0.9956, 0.1532, 0.6641], ["O", 0.865, 0.9782, 0.6868], ["P", 0.2232, 0.032, 0.8497], ["O", 0.2307, 0.6996, 0.7861], ["Ta", 0.5138, 0.1061, 0.8815], ["O", 0.8192, 0.2243, 0.7455], ["O", 0.6823, 0.7041, 0.6968], ["P", 0.0878, 0.7256, 0.8783], ["O", 0.5003, 0.9704, 0.6357], ["P", 0.6365, 0.4316, 0.7576], ["O", 0.9452, 0.7946, 0.6829], ["O", 0.3192, 0.1464, 0.9654], ["P", 0.362, 0.6764, 0.796], ["O", 0.8779, 0.6993, 0.9629], ["O", 0.3991, 0.9461, 0.9034], ["P", 0.9471, 0.9384, 0.7587], ["P", 0.8327, 0.8263, 0.6971], ["P", 0.7399, 0.9862, 0.8911], ["O", 0.4765, 0.0003, 0.964], ["Ta", 0.8457, 0.3379, 0.7127], ["O", 0.7516, 0.5354, 0.7799], ["Ta", 0.0768, 0.4606, 0.8332], ["O", 0.0031, 0.0211, 0.6355], ["O", 0.2708, 0.0456, 0.8181], ["O", 0.0275, 0.5527, 0.9644], ["O", 0.9245, 0.0866, 0.816], ["P", 0.8357, 0.0089, 0.9531], ["O", 0.1701, 0.3314, 0.6374], ["Ta", 0.4723, 0.6308, 0.7313], ["O", 0.0007, 0.5246, 0.6351], ["Ta", 0.5117, 0.1315, 0.8025], ["O", 0.4865, 0.8145, 0.805], ["Ta", 0.9931, 0.6743, 0.6582], ["O", 0.3369, 0.6393, 0.9653], ["O", 0.699, 0.8706, 0.964], ["O", 0.3234, 0.4968, 0.9185], ["O", 0.7834, 0.5611, 0.8446], ["O", 0.3409, 0.1369, 0.8698], ["O", 0.0938, 0.0642, 0.8526], ["O", 0.1623, 0.7008, 0.9049], ["O", 0.0864, 0.3444, 0.8575], ["O", 0.6352, 0.8334, 0.635], ["O", 0.9569, 0.7231, 0.8917], ["O", 0.0227, 0.7592, 0.803], ["O", 0.2784, 0.5612, 0.8208], ["O", 0.0065, 0.3551, 0.7945], ["O", 0.4761, 0.4971, 0.6352], ["O", 0.8733, 0.5022, 0.9213], ["O", 0.8182, 0.4814, 0.6794], ["O", 0.3605, 0.6984, 0.6347], ["Ta", 0.0169, 0.69, 0.9358], ["O", 0.6686, 0.3367, 0.8776], ["O", 0.4621, 0.4951, 0.9653], ["Ta", 0.6701, 0.402, 0.9226], ["O", 0.9732, 0.0119, 0.9649], ["O", 0.5991, 0.628, 0.8135], ["O", 0.6277, 0.5362, 0.9193], ["O", 0.1744, 0.21, 0.6828], ["P", 0.4981, 0.8316, 0.6497], ["Ta", 0.87, 0.1772, 0.7821], ["O", 0.9476, 0.0824, 0.7571], ["O", 0.6733, 0.2286, 0.6861], ["O", 0.3805, 0.5887, 0.7707], ["P", 0.3295, 0.5001, 0.9499], ["O", 0.1416, 0.9203, 0.9248], ["O", 0.8624, 0.1726, 0.6364], ["O", 0.6874, 0.1337, 0.7962], ["O", 0.9492, 0.2744, 0.6903], ["O", 0.8946, 0.8546, 0.7298], ["O", 0.1026, 0.9744, 0.7634], ["P", 0.1532, 0.6539, 0.7198], ["O", 0.7206, 0.4064, 0.7335], ["O", 0.1769, 0.8767, 0.861], ["O", 0.0194, 0.505, 0.7276], ["O", 0.0759, 0.6209, 0.8545], ["O", 0.1366, 0.7657, 0.7385], ["O", 0.3422, 0.199, 0.637]]}, "structure_after_r2scan": {"lattice_angstrom": [[9.228, 5.328, 0.0], [-9.228, 5.328, 0.0], [0.0, 0.0, 45.674]], "sites_fractional": [["Si", 0.9997, 0.499, 0.599], ["Si", 0.1644, 0.831, 0.5996], ["Si", 0.0002, 0.9995, 0.5993], ["Si", 0.1669, 0.3318, 0.6007], ["Si", 0.3359, 0.6694, 0.5986], ["Si", 0.3337, 0.1687, 0.6011], ["Si", 0.4962, 0.4982, 0.5999], ["Si", 0.663, 0.8334, 0.5991], ["Si", 0.4994, 0.9959, 0.5993], ["Si", 0.6666, 0.3326, 0.5991], ["Si", 0.8325, 0.6643, 0.599], ["Si", 0.8382, 0.1656, 0.601], ["C", 0.1675, 0.6665, 0.5859], ["C", 0.333, 0.9999, 0.5876], ["C", 0.1673, 0.1666, 0.586], ["C", 0.3312, 0.4997, 0.5863], ["C", 0.4997, 0.8332, 0.5841], ["C", 0.5009, 0.3335, 0.5862], ["C", 0.6651, 0.666, 0.5872], ["C", 0.832, 0.9977, 0.5861], ["C", 0.668, 0.1651, 0.5876], ["C", 0.832, 0.4977, 0.5854], ["C", 0.9993, 0.8325, 0.5859], ["C", 0.0013, 0.3331, 0.5866], ["Si", 0.167, 0.6666, 0.5448], ["Si", 0.333, 0.0, 0.5454], ["Si", 0.1669, 0.1669, 0.5451], ["Si", 0.3323, 0.4996, 0.545], ["Si", 0.4999, 0.8333, 0.544], ["Si", 0.5, 0.3334, 0.545], ["Si", 0.6663, 0.6665, 0.5452], ["Si", 0.8329, 0.9996, 0.545], ["Si", 0.6672, 0.1662, 0.5454], ["Si", 0.8328, 0.4993, 0.5446], ["Si", 0.9999, 0.8334, 0.5448], ["Si", 0.0005, 0.3331, 0.5452], ["C", 0.1667, 0.5, 0.5312], ["C", 0.3333, 0.8333, 0.5312], ["C", 0.1667, 1.0, 0.5312], ["C", 0.3333, 0.3333, 0.5312], ["C", 0.5, 0.6667, 0.5312], ["C", 0.5, 0.1667, 0.5312], ["C", 0.6667, 0.5, 0.5312], ["C", 0.8333, 0.8333, 0.5312], ["C", 0.6667, 1.0, 0.5312], ["C", 0.8333, 0.3333, 0.5312], ["C", 0.0, 0.6667, 0.5312], ["C", 0.0, 0.1667, 0.5312], ["Si", 0.1667, 0.5, 0.4897], ["Si", 0.3333, 0.8333, 0.4897], ["Si", 0.1667, 1.0, 0.4897], ["Si", 0.3333, 0.3333, 0.4897], ["Si", 0.5, 0.6667, 0.4897], ["Si", 0.5, 0.1667, 0.4897], ["Si", 0.6667, 0.5, 0.4897], ["Si", 0.8333, 0.8333, 0.4897], ["Si", 0.6667, 1.0, 0.4897], ["Si", 0.8333, 0.3333, 0.4897], ["Si", 0.0, 0.6667, 0.4897], ["Si", 0.0, 0.1667, 0.4897], ["C", 0.1667, 0.6667, 0.4759], ["C", 0.3333, 0.0, 0.4759], ["C", 0.1667, 0.1667, 0.4759], ["C", 0.3333, 0.5, 0.4759], ["C", 0.5, 0.8333, 0.4759], ["C", 0.5, 0.3333, 0.4759], ["C", 0.6667, 0.6667, 0.4759], ["C", 0.8333, 0.0, 0.4759], ["C", 0.6667, 0.1667, 0.4759], ["C", 0.8333, 0.5, 0.4759], ["C", 0.0, 0.8333, 0.4759], ["C", 0.0, 0.3333, 0.4759], ["Si", 0.1667, 0.6667, 0.4346], ["Si", 0.3333, 0.0, 0.4346], ["Si", 0.1667, 0.1667, 0.4346], ["Si", 0.3333, 0.5, 0.4346], ["Si", 0.5, 0.8333, 0.4346], ["Si", 0.5, 0.3333, 0.4346], ["Si", 0.6667, 0.6667, 0.4346], ["Si", 0.8333, 0.0, 0.4346], ["Si", 0.6667, 0.1667, 0.4346], ["Si", 0.8333, 0.5, 0.4346], ["Si", 0.0, 0.8333, 0.4346], ["Si", 0.0, 0.3333, 0.4346], ["C", 1.0, 0.5, 0.421], ["C", 0.1667, 0.8333, 0.421], ["C", 0.0, 0.0, 0.421], ["C", 0.1667, 0.3333, 0.421], ["C", 0.3333, 0.6667, 0.421], ["C", 0.3333, 0.1667, 0.421], ["C", 0.5, 0.5, 0.421], ["C", 0.6667, 0.8333, 0.421], ["C", 0.5, 1.0, 0.421], ["C", 0.6667, 0.3333, 0.421], ["C", 0.8333, 0.6667, 0.421], ["C", 0.8333, 0.1667, 0.421], ["Si", 1.0, 0.5, 0.3795], ["Si", 0.1667, 0.8333, 0.3795], ["Si", 0.0, 0.0, 0.3795], ["Si", 0.1667, 0.3333, 0.3795], ["Si", 0.3333, 0.6667, 0.3795], ["Si", 0.3333, 0.1667, 0.3795], ["Si", 0.5, 0.5, 0.3795], ["Si", 0.6667, 0.8333, 0.3795], ["Si", 0.5, 1.0, 0.3795], ["Si", 0.6667, 0.3333, 0.3795], ["Si", 0.8333, 0.6667, 0.3795], ["Si", 0.8333, 0.1667, 0.3795], ["C", 0.1667, 0.6667, 0.3657], ["C", 0.3333, 0.0, 0.3657], ["C", 0.1667, 0.1667, 0.3657], ["C", 0.3333, 0.5, 0.3657], ["C", 0.5, 0.8333, 0.3657], ["C", 0.5, 0.3333, 0.3657], ["C", 0.6667, 0.6667, 0.3657], ["C", 0.8333, 0.0, 0.3657], ["C", 0.6667, 0.1667, 0.3657], ["C", 0.8333, 0.5, 0.3657], ["C", 0.0, 0.8333, 0.3657], ["C", 0.0, 0.3333, 0.3657], ["H", 0.1667, 0.6667, 0.3423], ["H", 0.3333, 0.0, 0.3423], ["H", 0.1667, 0.1667, 0.3423], ["H", 0.3333, 0.5, 0.3423], ["H", 0.5, 0.8333, 0.3423], ["H", 0.5, 0.3333, 0.3423], ["H", 0.6667, 0.6667, 0.3423], ["H", 0.8333, 0.0, 0.3423], ["H", 0.6667, 0.1667, 0.3423], ["H", 0.8333, 0.5, 0.3423], ["H", 0.0, 0.8333, 0.3423], ["H", 0.0, 0.3333, 0.3423], ["Si", 0.0035, 0.5077, 0.9988], ["Si", 0.1718, 0.8317, 0.002], ["Si", 0.9999, 0.0019, 0.0019], ["Si", 0.1698, 0.338, 0.001], ["Si", 0.3328, 0.6631, 0.0011], ["Si", 0.3303, 0.163, 0.0002], ["Si", 0.4943, 0.4983, 0.0005], ["Si", 0.6681, 0.8356, 0.0012], ["Si", 0.4949, 0.9989, 0.9996], ["Si", 0.6656, 0.3367, 0.9989], ["Si", 0.8393, 0.6701, 0.9981], ["Si", 0.8325, 0.1667, 0.0014], ["C", 0.169, 0.6655, 0.0151], ["C", 0.3334, 0.0005, 0.0153], ["C", 0.1659, 0.1686, 0.0136], ["C", 0.3333, 0.5003, 0.0161], ["C", 0.5004, 0.8334, 0.013], ["C", 0.4977, 0.333, 0.0132], ["C", 0.668, 0.6667, 0.0117], ["C", 0.8331, 0.0009, 0.0155], ["C", 0.6656, 0.1675, 0.0125], ["C", 0.8341, 0.5023, 0.0129], ["C", 0.0029, 0.8359, 0.0134], ["C", 0.9996, 0.3358, 0.0123], ["Si", 0.1671, 0.666, 0.0556], ["Si", 0.3335, 0.0001, 0.0557], ["Si", 0.1667, 0.167, 0.0552], ["Si", 0.3331, 0.4998, 0.0561], ["Si", 0.4997, 0.8332, 0.0549], ["Si", 0.4994, 0.3331, 0.0547], ["Si", 0.667, 0.6662, 0.0545], ["Si", 0.8331, 0.0001, 0.0561], ["Si", 0.6662, 0.1669, 0.0546], ["Si", 0.8336, 0.5007, 0.0545], ["Si", 0.0005, 0.8336, 0.0551], ["Si", 0.9999, 0.3343, 0.0547], ["C", 0.1667, 0.5, 0.0688], ["C", 0.3333, 0.8333, 0.0688], ["C", 0.1667, 1.0, 0.0688], ["C", 0.3333, 0.3333, 0.0688], ["C", 0.5, 0.6667, 0.0688], ["C", 0.5, 0.1667, 0.0688], ["C", 0.6667, 0.5, 0.0688], ["C", 0.8333, 0.8333, 0.0688], ["C", 0.6667, 1.0, 0.0688], ["C", 0.8333, 0.3333, 0.0688], ["C", 0.0, 0.6667, 0.0688], ["C", 0.0, 0.1667, 0.0688], ["Si", 0.1667, 0.5, 0.1103], ["Si", 0.3333, 0.8333, 0.1103], ["Si", 0.1667, 1.0, 0.1103], ["Si", 0.3333, 0.3333, 0.1103], ["Si", 0.5, 0.6667, 0.1103], ["Si", 0.5, 0.1667, 0.1103], ["Si", 0.6667, 0.5, 0.1103], ["Si", 0.8333, 0.8333, 0.1103], ["Si", 0.6667, 1.0, 0.1103], ["Si", 0.8333, 0.3333, 0.1103], ["Si", 0.0, 0.6667, 0.1103], ["Si", 0.0, 0.1667, 0.1103], ["C", 0.1667, 0.6667, 0.1241], ["C", 0.3333, 0.0, 0.1241], ["C", 0.1667, 0.1667, 0.1241], ["C", 0.3333, 0.5, 0.1241], ["C", 0.5, 0.8333, 0.1241], ["C", 0.5, 0.3333, 0.1241], ["C", 0.6667, 0.6667, 0.1241], ["C", 0.8333, 0.0, 0.1241], ["C", 0.6667, 0.1667, 0.1241], ["C", 0.8333, 0.5, 0.1241], ["C", 0.0, 0.8333, 0.1241], ["C", 0.0, 0.3333, 0.1241], ["Si", 0.1667, 0.6667, 0.1654], ["Si", 0.3333, 0.0, 0.1654], ["Si", 0.1667, 0.1667, 0.1654], ["Si", 0.3333, 0.5, 0.1654], ["Si", 0.5, 0.8333, 0.1654], ["Si", 0.5, 0.3333, 0.1654], ["Si", 0.6667, 0.6667, 0.1654], ["Si", 0.8333, 0.0, 0.1654], ["Si", 0.6667, 0.1667, 0.1654], ["Si", 0.8333, 0.5, 0.1654], ["Si", 0.0, 0.8333, 0.1654], ["Si", 0.0, 0.3333, 0.1654], ["C", 1.0, 0.5, 0.179], ["C", 0.1667, 0.8333, 0.179], ["C", 0.0, 0.0, 0.179], ["C", 0.1667, 0.3333, 0.179], ["C", 0.3333, 0.6667, 0.179], ["C", 0.3333, 0.1667, 0.179], ["C", 0.5, 0.5, 0.179], ["C", 0.6667, 0.8333, 0.179], ["C", 0.5, 1.0, 0.179], ["C", 0.6667, 0.3333, 0.179], ["C", 0.8333, 0.6667, 0.179], ["C", 0.8333, 0.1667, 0.179], ["Si", 1.0, 0.5, 0.2205], ["Si", 0.1667, 0.8333, 0.2205], ["Si", 0.0, 0.0, 0.2205], ["Si", 0.1667, 0.3333, 0.2205], ["Si", 0.3333, 0.6667, 0.2205], ["Si", 0.3333, 0.1667, 0.2205], ["Si", 0.5, 0.5, 0.2205], ["Si", 0.6667, 0.8333, 0.2205], ["Si", 0.5, 1.0, 0.2205], ["Si", 0.6667, 0.3333, 0.2205], ["Si", 0.8333, 0.6667, 0.2205], ["Si", 0.8333, 0.1667, 0.2205], ["C", 0.1667, 0.6667, 0.2343], ["C", 0.3333, 0.0, 0.2343], ["C", 0.1667, 0.1667, 0.2343], ["C", 0.3333, 0.5, 0.2343], ["C", 0.5, 0.8333, 0.2343], ["C", 0.5, 0.3333, 0.2343], ["C", 0.6667, 0.6667, 0.2343], ["C", 0.8333, 0.0, 0.2343], ["C", 0.6667, 0.1667, 0.2343], ["C", 0.8333, 0.5, 0.2343], ["C", 0.0, 0.8333, 0.2343], ["C", 0.0, 0.3333, 0.2343], ["H", 0.1667, 0.6667, 0.2577], ["H", 0.3333, 0.0, 0.2577], ["H", 0.1667, 0.1667, 0.2577], ["H", 0.3333, 0.5, 0.2577], ["H", 0.5, 0.8333, 0.2577], ["H", 0.5, 0.3333, 0.2577], ["H", 0.6667, 0.6667, 0.2577], ["H", 0.8333, 0.0, 0.2577], ["H", 0.6667, 0.1667, 0.2577], ["H", 0.8333, 0.5, 0.2577], ["H", 0.0, 0.8333, 0.2577], ["H", 0.0, 0.3333, 0.2577], ["P", 0.91, 0.9608, 0.8429], ["O", 0.8435, 0.6558, 0.6344], ["O", 0.6778, 0.0642, 0.8935], ["O", 0.1441, 0.8099, 0.6354], ["O", 0.4811, 0.1745, 0.9192], ["P", 0.6656, 0.3381, 0.6689], ["Ta", 0.7484, 0.6335, 0.8102], ["O", 0.186, 0.8198, 0.9667], ["O", 0.6231, 0.7982, 0.8944], ["O", 0.5676, 0.7258, 0.7372], ["O", 0.6591, 0.3439, 0.9639], ["O", 0.8369, 0.8008, 0.8403], ["Ta", 0.3189, 0.9946, 0.9394], ["O", 0.82, 0.3255, 0.8377], ["O", 0.2653, 0.6016, 0.7253], ["O", 0.5068, 0.4271, 0.7473], ["O", 0.3818, 0.4668, 0.6951], ["O", 0.4823, 0.0104, 0.8445], ["O", 0.844, 0.0085, 0.868], ["O", 0.5142, 0.2224, 0.7732], ["O", 0.5321, 0.3422, 0.6786], ["O", 0.3384, 0.9307, 0.7825], ["O", 0.6695, 0.3301, 0.6355], ["O", 0.192, 0.3628, 0.9652], ["O", 0.8076, 0.7921, 0.7807], ["Ta", 0.3542, 0.3423, 0.6636], ["O", 0.1216, 0.6378, 0.6865], ["O", 0.5667, 0.2719, 0.8274], ["O", 0.8327, 0.139, 0.9644], ["O", 0.4937, 0.8313, 0.6813], ["O", 0.8455, 0.0066, 0.9202], ["P", 0.7017, 0.3577, 0.8461], ["Ta", 0.1408, 0.783, 0.777], ["Ta", 0.9954, 0.1395, 0.6633], ["O", 0.8796, 0.9673, 0.6871], ["P", 0.2097, 0.0036, 0.8515], ["O", 0.191, 0.6376, 0.7863], ["Ta", 0.4986, 0.0705, 0.8836], ["O", 0.7994, 0.1847, 0.7462], ["O", 0.6978, 0.692, 0.6848], ["P", 0.0711, 0.6966, 0.8772], ["O", 0.4975, 0.9688, 0.6352], ["P", 0.6064, 0.3741, 0.7586], ["O", 0.9699, 0.7901, 0.685], ["O", 0.3105, 0.1363, 0.9652], ["P", 0.323, 0.6189, 0.7979], ["O", 0.8713, 0.6895, 0.9626], ["O", 0.3862, 0.9157, 0.907], ["P", 0.9161, 0.8891, 0.7579], ["P", 0.8389, 0.8084, 0.6939], ["P", 0.7266, 0.951, 0.8931], ["O", 0.47, 0.9899, 0.9646], ["Ta", 0.8256, 0.2988, 0.7129], ["O", 0.7172, 0.4814, 0.7809], ["Ta", 0.0428, 0.4125, 0.8351], ["O", 0.0018, 0.0084, 0.6348], ["O", 0.2686, 0.0457, 0.8211], ["O", 0.0201, 0.5407, 0.964], ["O", 0.9065, 0.0407, 0.8162], ["P", 0.836, 0.0031, 0.9534], ["O", 0.1695, 0.3214, 0.6372], ["Ta", 0.4241, 0.5537, 0.7348], ["O", 0.9982, 0.5119, 0.6344], ["Ta", 0.4814, 0.0818, 0.8047], ["O", 0.4478, 0.7598, 0.8053], ["Ta", 0.9956, 0.662, 0.6578], ["O", 0.3335, 0.6369, 0.9652], ["O", 0.6983, 0.8659, 0.9643], ["O", 0.3211, 0.4959, 0.9184], ["O", 0.7539, 0.5177, 0.8448], ["O", 0.3172, 0.094, 0.8748], ["O", 0.0708, 0.02, 0.8545], ["O", 0.1471, 0.6768, 0.904], ["O", 0.0485, 0.2971, 0.8603], ["O", 0.6348, 0.8349, 0.635], ["O", 0.9482, 0.7097, 0.8904], ["O", 0.9906, 0.7085, 0.8022], ["O", 0.2451, 0.5126, 0.8241], ["O", 0.9788, 0.3061, 0.7963], ["O", 0.4731, 0.4867, 0.6351], ["O", 0.8626, 0.4895, 0.9205], ["O", 0.814, 0.4633, 0.6802], ["O", 0.3614, 0.6964, 0.6347], ["Ta", 0.0073, 0.6753, 0.9355], ["O", 0.6508, 0.2994, 0.8784], ["O", 0.4623, 0.496, 0.965], ["Ta", 0.6589, 0.3802, 0.9221], ["O", 0.9736, 0.0065, 0.9651], ["O", 0.5701, 0.5848, 0.8132], ["O", 0.6074, 0.5065, 0.9172], ["O", 0.1743, 0.1936, 0.6817], ["P", 0.4973, 0.8319, 0.6497], ["Ta", 0.842, 0.1304, 0.7827], ["O", 0.9204, 0.035, 0.7578], ["O", 0.6658, 0.2076, 0.6836], ["O", 0.3372, 0.5224, 0.7742], ["P", 0.328, 0.4987, 0.9499], ["O", 0.1303, 0.9005, 0.9248], ["O", 0.8641, 0.1651, 0.636], ["O", 0.6568, 0.0788, 0.7973], ["O", 0.9387, 0.2466, 0.6913], ["O", 0.8545, 0.8083, 0.7289], ["O", 0.0696, 0.9179, 0.7622], ["P", 0.1327, 0.6098, 0.7187], ["O", 0.692, 0.3576, 0.7339], ["O", 0.1653, 0.8403, 0.8574], ["O", 0.9938, 0.4687, 0.7277], ["O", 0.0451, 0.5801, 0.855], ["O", 0.123, 0.7286, 0.7361], ["O", 0.3411, 0.1874, 0.6362]]}, "definitions": "The barrier for holes is the channel's valence edge less the insulator's, and that for electrons is the insulator's conduction edge less the channel's. By our own rule, the glass's valence edge passes over one filled level for every 20 anions, which in oxides usually puts it 0.2 to 0.7 eV under the highest, and with nitrogen can put it further. Its conduction edge passes over up to as many empty levels that are spread over fewer than ten atoms.", "run_times": ["r²SCAN and HSE06 on the channel's crystal (8 atoms): 8 s on 16 vCPUs (Intel Xeon).", "melt, quench and vibrations of the glass with PET-MAD, 6 runs (105 atoms): 805 to 1,474 s each on 4 vCPUs (AMD EPYC, Intel Xeon).", "r²SCAN relaxation of the glass in the DFT code, 6 runs (105 atoms): 225 to 546 s each on 16 vCPUs (AMD EPYC, Intel Xeon).", "levels of the glass in the DFT code, once with HSE06 and twice with dielectric-dependent PBE0, 6 runs (105 atoms): 241 to 330 s each on 16 vCPUs (AMD EPYC).", "melt and quench of the insulator on the channel with PET-MAD, 10 runs (278 atoms): 673 to 1,725 s each on 16 vCPUs (AMD EPYC, Intel Xeon).", "r²SCAN relaxation of the stack in the DFT code, 10 runs (374 atoms): 181 to 528 s each on 16 vCPUs (AMD EPYC, Intel Xeon)."]}